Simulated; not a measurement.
{"material": "amorphous W₇₁Mg₂₉", "family": "amorphous metals", "design": {"base": "W", "second": "Mg", "second_percent": 29, "third": null, "third_percent": 0, "fourth": null, "fourth_percent": 0}, "nominal_atomic_percent": {"Mg": 29.0, "W": 71.0}, "method": "One cell of this glass, which learned potentials quenched from the melt and DFT then relaxed. One cell's values scatter about the glass's. So fast a quench leaves more disorder than a real glass has, and the composition may really crystallise or unmix. VASP then calculated the cells in r²SCAN at one k-point, without spin. A cell counts as relaxed if no force is over 0.15 eV/Å. A learned potential proposes how the ions follow a strain, and directions in which it slides are pinned. That can leave one cell's modulus a fifth too high. The moduli are Voigt's averages, an upper bound. Neighbours are counted within the mean of their solid-angle shells, and their means are over the atoms. The mean bond length is over all those pairs. The check against measurements used each kind of bond's median instead, and not this mean. The formation energy is from the elements' crystals and molecules, whose runs had their own cutoff and k-meshes, with no correction.", "check_against_measurements": {"summary": "Against measurements on amorphous metals, this method's mean error, and its root-mean-square error in a change, were: density 3% high and 9% (31 cases); Young's modulus 9% low and 17% (58 cases, and 2 with no value). Over amorphous materials of all sorts, they were 1% high and 2% for 50 bond lengths, and 1% high and 13% for 53 coordination numbers. No formation energy or thermal conductivity was compared. Magnetisations were compared almost only for alloys rich in Fe, Co and Ni. The spins start parallel, so a dilute alloy can keep a moment here and really be no ferromagnet, as Co₄₅Y₅₅ did, with 0.12 T.", "properties": {"density": {"bar": "missed, with an error in a change of 9%, against a bar of 5.5% and 80% for predicting no change", "least_change_taken_as_resolved": "10%"}, "Young's modulus": {"bar": "missed, with an error in a change of 17% (20% among films), against a bar of 11% and 81% for predicting no change", "least_change_taken_as_resolved": "22%"}}}, "caution": "Some of these results are doubtful; see the notes after them.", "atoms_in_the_cell": {"Mg": 29, "W": 71}, "density_g_per_cm3": 12.835, "youngs_modulus_gpa": null, "mean_coordination": 12.5, "mean_bond_length_angstrom": 2.963, "formation_energy_ev_per_atom": 0.486, "bulk_modulus_gpa": null, "shear_modulus_gpa": null, "failures": [], "structure_from_the_learned_potential": {"cubic_cell_side_angstrom": 12.181, "positions_angstrom": {"Mg": [[8.67, 11.696, 11.014], [2.299, 6.574, 11.574], [5.823, 6.592, 0.433], [10.291, 9.107, 11.011], [9.532, 3.675, 6.295], [3.589, 2.232, 10.157], [6.439, 1.61, 10.753], [9.775, 10.841, 8.506], [9.854, 1.635, 9.151], [6.032, 9.546, 6.823], [3.333, 6.504, 9.041], [12.01, 0.159, 7.824], [8.336, 6.504, 10.747], [5.82, 4.968, 9.958], [9.431, 0.768, 6.327], [0.954, 4.228, 11.165], [0.076, 6.971, 9.439], [3.285, 4.051, 0.76], [8.742, 3.261, 11.396], [6.993, 3.389, 7.74], [10.933, 4.268, 9.306], [5.104, 11.161, 10.722], [5.949, 3.739, 0.441], [11.166, 6.279, 12.133], [8.939, 5.974, 7.901], [5.411, 8.288, 9.87], [8.036, 8.659, 8.7], [3.365, 5.49, 3.28], [6.973, 12.106, 8.302]], "W": [[2.591, 9.274, 9.435], [11.811, 11.809, 10.641], [2.046, 2.723, 2.997], [4.691, 10.741, 1.52], [1.637, 4.351, 8.343], [5.53, 0.377, 3.338], [1.334, 7.121, 1.931], [0.706, 2.073, 9.526], [11.307, 2.0, 11.755], [0.457, 0.982, 5.113], [9.652, 0.807, 1.304], [8.304, 5.262, 1.186], [4.057, 11.407, 7.468], [10.51, 8.243, 7.047], [0.868, 6.008, 4.411], [2.082, 11.835, 9.448], [1.825, 10.664, 6.53], [8.208, 12.06, 3.692], [12.067, 1.572, 2.369], [3.635, 8.536, 7.034], [7.434, 5.373, 5.542], [2.288, 3.511, 5.527], [2.22, 9.572, 2.027], [0.947, 9.213, 11.557], [6.158, 5.02, 3.053], [2.327, 1.521, 7.455], [1.088, 10.953, 3.835], [2.533, 11.299, 11.957], [0.048, 11.442, 1.068], [8.912, 7.85, 1.067], [2.7, 0.204, 2.416], [6.703, 9.807, 3.385], [12.074, 5.424, 6.789], [5.24, 7.351, 4.925], [6.269, 11.982, 5.664], [1.67, 1.578, 0.078], [8.909, 4.466, 3.645], [4.429, 1.287, 0.837], [11.516, 8.948, 1.699], [4.104, 3.941, 7.831], [6.694, 9.302, 0.674], [12.006, 2.724, 6.902], [11.693, 3.817, 4.275], [4.612, 2.823, 3.361], [9.466, 9.004, 3.83], [8.603, 10.396, 5.898], [0.586, 4.568, 1.764], [9.167, 10.397, 1.458], [7.651, 7.155, 3.227], [11.326, 10.432, 6.072], [2.553, 8.147, 4.414], [7.915, 7.912, 5.901], [10.698, 11.424, 3.635], [12.096, 8.577, 4.323], [10.125, 6.363, 5.163], [5.778, 6.573, 7.335], [0.959, 7.949, 6.921], [10.717, 6.405, 2.642], [7.152, 2.551, 4.761], [3.17, 0.695, 4.981], [6.979, 12.08, 1.07], [4.675, 8.056, 2.531], [0.136, 9.759, 8.837], [4.939, 1.892, 6.434], [3.809, 8.78, 0.07], [4.991, 4.492, 5.477], [10.294, 3.586, 1.573], [9.89, 1.957, 3.921], [2.91, 6.038, 6.284], [7.563, 2.401, 2.169], [4.04, 10.322, 4.403]]}}, "structure_relaxed_by_dft": {"cubic_cell_side_angstrom": 12.119, "positions_angstrom": {"Mg": [[8.628, 11.763, 10.918], [2.241, 6.619, 11.454], [5.872, 6.621, 0.408], [10.175, 9.137, 10.971], [9.544, 3.661, 6.339], [3.462, 2.558, 10.264], [6.195, 1.711, 10.341], [9.715, 10.811, 8.436], [9.842, 1.68, 9.116], [6.068, 9.459, 6.879], [3.451, 6.437, 9.047], [11.959, 0.224, 7.764], [8.332, 6.51, 10.758], [5.896, 4.978, 9.907], [9.299, 0.785, 6.341], [0.894, 4.223, 11.237], [0.149, 6.959, 9.367], [3.3, 4.181, 0.83], [8.583, 3.032, 11.441], [7.056, 3.36, 7.753], [10.882, 4.268, 9.374], [5.021, 11.119, 10.553], [5.936, 3.693, 0.402], [11.114, 6.393, 12.058], [8.922, 5.934, 7.935], [5.41, 8.304, 9.764], [8.03, 8.613, 8.739], [3.353, 5.501, 3.343], [6.981, 11.979, 8.168]], "W": [[2.571, 9.148, 9.461], [11.772, 11.759, 10.585], [2.083, 2.759, 2.973], [4.731, 10.641, 1.436], [1.66, 4.352, 8.361], [5.542, 0.357, 3.205], [1.356, 7.138, 1.915], [0.742, 2.073, 9.557], [11.243, 1.927, 11.739], [0.557, 1.008, 5.049], [9.58, 0.868, 1.346], [8.254, 5.232, 1.202], [4.074, 11.278, 7.465], [10.438, 8.206, 7.038], [0.865, 5.99, 4.418], [2.096, 11.734, 9.383], [1.805, 10.686, 6.561], [8.185, 12.011, 3.598], [12.049, 1.583, 2.369], [3.632, 8.522, 7.0], [7.425, 5.296, 5.57], [2.348, 3.486, 5.577], [2.239, 9.545, 1.987], [0.897, 9.214, 11.49], [6.112, 5.006, 3.077], [2.372, 1.515, 7.481], [1.122, 10.869, 3.851], [2.512, 11.199, 11.91], [0.055, 11.399, 1.055], [8.754, 7.875, 1.143], [2.702, 0.234, 2.412], [6.706, 9.755, 3.106], [12.049, 5.443, 6.796], [5.224, 7.275, 4.922], [6.193, 11.832, 5.547], [1.704, 1.542, 0.086], [8.889, 4.382, 3.658], [4.368, 1.327, 0.774], [11.444, 8.874, 1.676], [4.125, 3.844, 7.861], [6.799, 9.459, 0.3], [12.055, 2.762, 6.898], [11.662, 3.796, 4.315], [4.636, 2.796, 3.41], [9.386, 8.987, 3.785], [8.518, 10.365, 5.799], [0.575, 4.653, 1.893], [9.13, 10.445, 1.43], [7.696, 7.003, 3.354], [11.223, 10.392, 6.045], [2.559, 8.1, 4.398], [7.943, 7.845, 5.954], [10.667, 11.379, 3.62], [12.024, 8.553, 4.284], [10.138, 6.344, 5.132], [5.817, 6.533, 7.308], [0.938, 7.958, 6.837], [10.633, 6.388, 2.604], [7.046, 2.49, 4.771], [3.208, 0.703, 5.002], [6.898, 0.114, 0.909], [4.687, 7.985, 2.493], [0.162, 9.776, 8.749], [4.986, 1.842, 6.477], [3.866, 8.726, 0.022], [4.98, 4.488, 5.509], [10.255, 3.583, 1.569], [9.881, 1.937, 3.951], [2.9, 6.039, 6.325], [7.527, 2.438, 2.196], [4.052, 10.257, 4.436]]}}, "notes_on_the_results": {"known_limit": "A later test found that the cells of amorphous W₇₁Mg₂₉ have partly unmixed. On average, W is 91% of the atoms in a cell's richer half and 47% in the other, where a random mix would give about 78% and 64%. The means over the cells may therefore depend on their size, and needn't be a uniform film's.", "why_null": "Values of youngs_modulus_gpa, bulk_modulus_gpa and shear_modulus_gpa that aren't known to be sound are left out."}, "run_times": ["melt and quench on the learned potential PET-MAD-S 1.6, 6 runs (100 atoms): 3,696 to 5,976 s each on 4 vCPUs (Intel Xeon).", "r²SCAN relaxation in VASP, 6 runs (100 atoms): 1,088 to 2,415 s each on 16 vCPUs (AMD EPYC, Intel Xeon).", "r²SCAN elastic constants in VASP, 6 runs (100 atoms): 1,240 to 2,317 s each on 16 vCPUs (AMD EPYC, Intel Xeon)."]}